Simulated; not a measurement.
{"formula": "Mg2(AsO4)F", "space_group": "Cc", "property": "band gap under pressure", "method": {"name": "r²SCAN, from cells of slightly less and more volume with the shape and atoms relaxed, at 0 K", "program": "dft", "known_error": "In our tests of r²SCAN on nine mostly stiff crystals without moments, the gap's dE/d ln V was on average 1.0 eV from the measured one and its dE/dP 7 meV per GPa, though a soft crystal's error per GPa can be many times that."}, "notes": ["The remaining notes are on the crystal's structure and ground state.", "The gap in r²SCAN is typically 20 to 30% too narrow, by our tests."], "values": {"gap_slope_with_pressure_meV_per_GPa": 52.1, "gap_slope_with_log_volume_eV": -5.66, "least_direct_gap_slope_with_log_volume_eV": -5.71, "hydrostatic_bulk_modulus_GPa": 109}, "structure": {"cell": {"a": 12.986, "b": 6.497, "c": 9.868, "beta": 116.37}, "sites": [["Mg", "4a", 0, 0.1089, 0], ["Mg", "4a", 0.0879, 0.2513, 0.344], ["Mg", "4a", 0.2034, 0.2909, 0.8787], ["Mg", "4a", 0.3091, 0.1168, 0.2389], ["As", "4a", 0.3185, 0.3903, 0.6727], ["As", "4a", 0.4697, 0.1002, 0.058], ["O", "4a", 0.0142, 0.1993, 0.4907], ["O", "4a", 0.0681, 0.4585, 0.7333], ["O", "4a", 0.2144, 0.4453, 0.4985], ["O", "4a", 0.2738, 0.1883, 0.7412], ["O", "4a", 0.3411, 0.4188, 0.2981], ["O", "4a", 0.3425, 0.1556, 0.0604], ["O", "4a", 0.4403, 0.3374, 0.6604], ["O", "4a", 0.452, 0.0942, 0.4368], ["F", "4a", 0.1111, 0.0734, 0.9058], ["F", "4a", 0.1495, 0.1596, 0.1987]], "relaxed_in": "r²SCAN", "starting_structure": "a guess, made by putting other elements into another crystal's structure, and relaxing or resizing it with learned potentials"}, "ground_state": {"method": "r²SCAN", "program": "dft", "energy_above_hull_meV_per_atom": 0, "band_gap_eV": 4.82, "magnetic_order": "none"}, "notes_on_the_results": {"notes": ["With 2% less and more volume (steps of 0.02 in ln V), and the shape and atoms relaxed, the pressure changes by +2.26 and −2.08 GPa, which is a bulk modulus of 109 GPa. Each 1% of volume changes a by 0.40%, b by 0.32% and c by 0.36%, and the angles too.", "The r²SCAN gap changes by +114 meV when squeezed and by −113 meV when stretched, so dE/d ln V is −5.66 eV and dE/dP is 52.1 meV per GPa.", "The least direct gap changes by +114 meV when squeezed and by −114 meV when stretched, so its dE/d ln V is −5.71 eV and its dE/dP is 52.5 meV per GPa."]}, "run_times": {"this_property": ["r²SCAN relaxation in a fixed cell, 7 runs (32 atoms, 120 k-points): from 40 s (3 steps) to 87 s (5 steps) on 16 vCPUs, summing to 7.2 min.", "r²SCAN single point with band energies, 3 runs (32 atoms, 30 k-points, bands at 47 k-points): 19 to 24 s each on 16 vCPUs (AMD EPYC), summing to 64 s.", "Together these used 2.2 vCPU-hours."]}}